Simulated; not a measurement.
{"formula": "Ag4ZnAl2", "space_group": "R-3m", "property": "optical response and colour of a metal", "method": {"name": "r²SCAN", "program": "dft", "known_error": "In our tests on 21 metals, its reflectance near 633 nm missed the measured one by 4 percentage points in the median, but by 19 to 28 in copper, TiN and AuAl₂, and in an earlier test by 38 in VN."}, "notes": ["The spectrum is that of independent particles, without local fields or spin–orbit coupling. The free electrons' damping isn't calculated, but taken as 0.1 eV. The transitions between bands are smeared by 0.1 eV, and their lifetimes, which would smooth peaks and dips, are left out.", "A reflectance is a flat surface's at normal incidence, and the colour is that of its mirror reflection in daylight. They and ε are means over polarisations. The film is free-standing and has that mean ε, and the sunlight is AM1.5G. The sphere is far smaller than the wavelength, and a value for a range is a mean over photon energy. The dip is the lowest clear local minimum from 390 to 750 nm, and its place is only rough.", "r²SCAN puts the filled d bands of Ag too high, so any transitions from them begin too low, in a true metal by some tenths of an eV.", "The lowest plasmon is taken as the first energy at which ε₁ rises through zero with an ε₂ under 2, or under 5 if that zero is sharp."], "structure": {"cell": {"a": 4.405, "c": 21.431}, "sites": [["Ag", "6c", 0, 0, 0.128], ["Ag", "6c", 0, 0, 0.3796], ["Zn", "3a", 0, 0, 0], ["Al", "6c", 0, 0, 0.2506]], "relaxed_in": "r²SCAN", "starting_structure": "a calculated one from the Alexandria database"}, "values": {"unscreened_plasma_energy_of_free_electrons_eV": 7.87, "least_unscreened_plasma_energy_over_polarisations_eV": 7.37, "polarisation_of_plasmon_and_onset": "none, as they are those of the mean ε", "lowest_plasmon_eV": null, "interband_onset_eV": null, "reflectance_percent": {"450 nm": 56, "550 nm": 57, "633 nm": 72, "650 nm": 77}, "permittivity_at_633_nm": {"ε1": -10, "ε2": 6.8}, "dip_in_reflectance": {"wavelength_nm": 520, "reflectance_percent": 56}, "interband_ε2": {"0.5 eV": 85, "0.75 eV": 30, "1 eV": 19, "1.25 eV": 17, "1.5 eV": 8.3, "2 eV": 6.5, "3 eV": 12, "5 eV": 2.9}, "plasmonic_quality_−ε1/ε2_at_633_nm": 1.5, "colour_CIELAB": {"L*": 82, "a*": 7, "b*": 3, "C*": 7}, "sunlight_absorbed_by_an_opaque_piece_percent": 22, "daylight_through_a_10_nm_film_percent": 37, "width_of_hyperbolic_range_eV": 0.0, "absorption_of_a_small_sphere_in_water_um2_per_um3": {"400 to 700 nm": 21, "700 to 1350 nm": 1.7}, "mean_interband_ε2_from_800_to_2500_nm": 26}, "ground_state": {"method": "r²SCAN", "program": "dft", "energy_above_hull_meV_per_atom": 76, "magnetic_order": "none"}, "notes_on_the_results": {"notes": ["The free electrons' plasma energy is 7.87 eV (8.1 across c and 7.4 along c). The mean ε₁ first rises through zero at 8.35 eV, but with an ε₂ of 2.0 that is too damped to count as a plasmon. With such a loss a zero counts only if its width is under a fifth of its energy, and this one's width is 6.18 eV. The mean ε has no plasmon up to 21 eV.", "Up to 8 eV, the mean ε₂ of the transitions between bands has a local peak of 12 at 3.1 eV. It is already over 1 at 0.3 eV, the lowest energy that is looked at, so no onset is given.", "At 633 nm, by axis, ε is −7.6 + 6.6i across c and −16 + 7.2i along c. Depending on the polarisation, it reflects 66% across c and 83% along c, a contrast of 17 points.", "The absorption of a small sphere of it in water has no strong, clear peak between 0.5 and 5 eV, but rises to 170 μm² per μm³ by 5 eV. The sphere's plasmon needs ε₁ near −3.5 and a small ε₂."]}, "run_times": {"this_property": ["r²SCAN single point with independent-particle optics (7 atoms, 500 k-points, 85 bands, k·p interpolation between the k-points): 31 s on 4 vCPUs (AMD EPYC)."]}}